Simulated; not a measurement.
{"formula": "Sr2CuO2Br", "space_group": "R-3m", "property": "point defect", "of": {"defect": "Ce on Sr's site"}, "method": {"name": "HSE06 supercell at one k-point, with the atoms held where r²SCAN left them after a search in PBEsol, and corrected for its size", "program": "VASP 6.6.1, with our DFT code for the band gap and the permittivities, and pydefect 0.10.1 for the correction", "known_error": "Levels of a 4f shell weren't checked against measurement, but in r²SCAN Eu's lay 1.1 and 2.9 eV nearer the valence band, in two crystals, than an empirical model of spectra puts them."}, "notes": ["VASP then ran HSE06 on five of the defect's structures and on the perfect cell, with the atoms held. Those are the states that were stable in r²SCAN or might become so, with any other spin that lay lowest in PBEsol but that neither of the two could hold, and the hybrid hasn't tested any other charge. The valence-band top is the perfect cell's highest level, moved by r²SCAN's step from its k-point to the true top, and the gap of 4.2 eV is HSE06's by our DFT code.", "Where Ce has a partly filled d or f shell, its levels are less sure, since its structures and spins come from semilocal functionals, and a hybrid too can misplace such a shell. Spin–orbit coupling is left out, though it is strong in the f shell of Ce.", "Each charge's spin was chosen at a k-point that splits degenerate levels, and in PBEsol unless another came close there, so a higher one may be the true one. Only the nearest neighbours are listed, so longer bonds may be left out.", "The remaining notes are on the crystal's structure and ground state.", "r²SCAN puts Cu's and Ag's filled d levels too high, so such a compound's gap is typically 0.8 to 1.5 eV too narrow, and can close."], "caution": "Some of these results are doubtful; see the notes after them.", "structure": {"cell": {"a": 4.043, "c": 28.322}, "sites": [["Sr", "6c", 0, 0, 0.2475], ["Cu", "3a", 0, 0, 0], ["O", "6c", 0, 0, 0.0633], ["Br", "3b", 0, 0, 0.5]], "relaxed_in": "r²SCAN", "starting_structure": "a measured one from the Crystallography Open Database"}, "values": {"host_band_gap_eV": 4.18, "stable_charges": null, "transition_levels": [{"charges": "+2/+1", "above_valence_band_eV": 0.4, "below_conduction_band_eV": 3.78}, {"charges": "+1/0", "above_valence_band_eV": 3.42, "below_conduction_band_eV": 0.76}, {"charges": "0/-1", "above_valence_band_eV": null, "below_conduction_band_eV": null}]}, "ground_state": {"method": "r²SCAN", "program": "our DFT code", "energy_above_hull_meV_per_atom": 0, "magnetic_order": "none"}, "notes_on_the_results": {"notes": ["Charges from +2 to −4 were calculated, in a supercell of 48 atoms whose images lie 10.7 Å apart. There, at one mean-value k-point, away from Γ, VASP relaxed 33 defect structures with PBEsol, and then, with r²SCAN, the best at each charge that the defect held. A relaxation stops, often at its first step in the second functional, once it is predicted to gain under 4 meV more in the first or 8 meV in the second, and that gain is counted. One that runs out of steps may have up to 50 meV left. The size correction (after Kumagai and Oba) uses a static permittivity of 7.4.", "A carrier is widely spread in the hybrid. In so small a cell its exchange with itself and the size correction then make its level too deep, so that isn't settled.", "As the Fermi level rises through the gap, the defect's charge seems to go from +2 to +1, then 0, then −1. (+2/+1) lies 0.40 eV above the valence-band top and 3.78 eV below the conduction-band bottom. (+1/0) lies 3.42 eV above the valence-band top and 0.76 eV below the conduction-band bottom. (0/−1) isn't settled, and came out 4.14 eV above the valence-band top and 0.04 eV below the conduction-band bottom.", "Counting from the valence-band top, the study from r²SCAN's energies, in the same gap, has (+2/+1) at 1.06 eV; (+1/0) at 3.38 eV.", "At a charge of +2, it has 3 O at 2.14 Å and 3 Br at 3.13 Å, where Sr had 3 O at 2.42 Å and 3 Br at 3.27 Å. At a charge of +1, with one unpaired electron and 97% of the atoms' spin on one Ce, it has 3 O at 2.26 Å and 3 Br at 3.22 Å, where Sr had 3 O at 2.42 Å and 3 Br at 3.27 Å. At a charge of 0, with two unpaired electrons and 80% of the atoms' spin on one Ce, it has 3 O at 2.29 Å and 3 Br at 3.36 Å, where Sr had 3 O at 2.42 Å and 3 Br at 3.27 Å. At a charge of −1, with three unpaired electrons and 67% of the atoms' spin on one Ce, it has 3 O at 2.27 to 2.30 Å and 3 Br at 3.43 to 3.46 Å, where Sr had 3 O at 2.42 Å and 3 Br at 3.27 Å, and lies 0.3 Å off the site.", "At a charge of +2, HSE06 leaves a force of 0.9 eV/Å, net of any in the perfect cell, on an atom, so that state might gain up to some tenths of an eV by relaxing. At a charge of −1 a carrier has a wide orbital, which in so small a cell gains up to 0.12 eV too much by exchange with itself, so it may be bound that much less.", "HSE06 often makes so wide a gap too narrow, by a few tenths of an eV or, in the widest, by over 2 eV, so levels may lie further from one edge or both than is given, and one just inside the true gap may be missed."]}, "run_times": {"this_property": ["Our DFT code, r²SCAN single point (6 atoms, 100 k-points): 4 s on 4 vCPUs (AMD EPYC).", "Our DFT code, HSE06 single point with band energies (6 atoms, 100 k-points, bands at 1 k-point): 21 s on 16 vCPUs (AMD EPYC).", "Our DFT code, r²SCAN single point with band energies (6 atoms, 144 k-points, bands at 4 k-points): 4 s on 4 vCPUs (AMD EPYC).", "Our DFT code, r²SCAN DFPT Γ-point phonons, permittivity and Born charges with their ground state (6 atoms, 121 k-points, further k-points of its own for the field's response): 15 s on 16 vCPUs (AMD EPYC).", "pydefect, finite-size charge corrections, 40 runs: 2 to 3 s each on 4 vCPUs, summing to 87 s.", "Its runs, timed or not, include those on the perfect crystal, and the semilocal search for the defect's structures."]}}